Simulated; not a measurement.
{"formula": "Li2CO3", "space_group": "C2/c", "property": "relaxed structure and ground state", "method": {"name": "r²SCAN", "program": "dft", "in_general": "The crystal is relaxed with density functional theory in a plane-wave PAW code, using r²SCAN, a meta-GGA functional, with spin. DFT starts from a learned potential's guess (PET-MAD or PET-OMat) where that lies near the starting structure, and from the starting structure too where the guess goes far. A few collinear magnetic orders are tried wherever a moment survives, and the relaxation keeps the starting symmetry unless such an order lowers it. All this is at 0 K, for perfectly ordered crystals, without zero-point energy, spin–orbit coupling, a Hubbard U or long-range dispersion forces."}, "structure": {"cell": {"a": 8.311, "b": 4.971, "c": 6.13, "beta": 114.1}, "sites": [["Li", "8f", 0.1971, 0.0522, 0.3369], ["C", "4e", 0, 0.5659, 0.25], ["O", "4e", 0, 0.8219, 0.25], ["O", "8f", 0.1468, 0.4352, 0.3136]], "relaxed_in": "r²SCAN", "starting_structure": "a measured one from the Crystallography Open Database", "before_relaxation": {"space_group": "C2/c", "cell": {"a": 8.353, "b": 4.974, "c": 6.189, "beta": 114.68}, "sites": [["Li", "8f", 0.1955, 0.0557, 0.3312], ["C", "4e", 0, 0.5676, 0.25], ["O", "4e", 0, 0.8231, 0.25], ["O", "8f", 0.1468, 0.4366, 0.3136]]}}, "values": {"volume_Å3_per_atom": 9.63, "density_g_per_cm3": 2.12, "formation_energy_eV_per_atom": -2.024, "cohesive_energy_eV_per_atom": 5.24, "band_gap_eV": 5.84, "least_direct_gap_eV": 5.97, "magnetic_order": "none"}, "measured": ["Measured at an unlisted temperature: a = 8.353 Å, b = 4.974 Å, c = 6.189 Å and β = 114.68° (Idemoto et al., Journal of Physics and Chemistry of Solids, 1998; COD 9009642). The relaxed volume is 1.1% smaller. In the measured cell, the relaxed fractional coordinates put every atom within 0.04 Å of its measured place."], "notes_on_the_results": {"notes": ["Relaxed Li₂CO₃: space group C2/c, 12 atoms in the primitive cell, 9.63 Å³ per atom, 2.12 g/cm³", "Neighbours: Li has 4 O at 1.89 to 2.00 Å [LiO₄ tetrahedron, angles 94 to 116°]. C has 3 O (1 at 1.27 and 2 at 1.29 Å). O1 has 1 C at 1.27 Å and 2 Li at 1.89 Å. O2 has 1 C at 1.29 Å and 3 Li (1 at 1.94, 1 at 1.96 and 1 at 2.00 Å). The shortest Li–Li distance is 2.68 Å.", "Formation energy: −2.024 eV per atom, from bcc Li (space group Im-3m), graphite (space group P6_3/mmc) and O₂ molecules.", "Cohesive energy: 5.24 eV per atom, from free atoms. The elements' own are Li 1.58, C 7.61, O 2.84.", "Magnetism: no moments survive from a start with parallel spins.", "Band gap (r²SCAN): 5.84 eV, indirect, from a point near k = (0, 0.68, 0) to a point near k = (0.18, 0, −0.06). The least direct gap is 5.97 eV, at a point near k = (0.3, 0, −0.13). Here k is in the reciprocal axes of the conventional cell."]}, "run_times": {"this_calculation": ["r²SCAN single point, 2 runs (12 atoms): 6 s (320 k-points) and 10 s (72 k-points, spin-polarised) on 4 vCPUs (AMD EPYC).", "r²SCAN relaxation (12 atoms, 72 k-points, 8 steps): 16 s on 4 vCPUs (AMD EPYC).", "r²SCAN single point with band energies (12 atoms, 72 k-points, bands at 169 k-points): 2 s on 16 vCPUs (AMD EPYC).", "r²SCAN single point with band energies, 2 runs (12 atoms, 72 k-points): 3 s (bands at 20 k-points) and 3 s (bands at 15 k-points) on 4 vCPUs (AMD EPYC).", "Together these used 3.1 vCPU-minutes."]}}